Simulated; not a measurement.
{"formula": "Li2BaSnTe4", "space_group": "I-42m", "property": "effective masses", "method": {"name": "r²SCAN+rVV10 without spin–orbit coupling or phonons, as the bare bands' conductivity masses, averaged over each edge's carriers at 300 K", "program": "The DFT code and BoltzTraP2 26.3.1", "known_error": "In our tests against HSE06 with spin–orbit coupling, r²SCAN's mean masses were 8% off for the electrons of 12 semiconductors and 13% off for the holes of nine, which were mostly too light."}, "notes": ["A carrier's mass is the harmonic mean over directions.", "The distance to the next band is the least at one k-point, among the states within 0.1 eV of the edge.", "Coordinates of k are in the reciprocal axes of the conventional cell.", "The remaining notes are on the crystal's structure and ground state.", "Without spin–orbit coupling, a narrow gap in r²SCAN+rVV10 of a compound of Sb, Te, Hg or Tl can be too wide as well as too narrow."], "values": {"electron_mass_mₑ": 0.34, "electron_masses_by_direction_mₑ": {"in the ab plane": 0.36, "along c": 0.29}, "electron_density_of_states_mass_mₑ": 0.33, "effective_density_of_conduction_states_at_300_K_per_cm3": 4.7e+18, "conduction_bottom_at": "zone-boundary point k = (0, 0, 1)", "distance_to_the_next_conduction_band_eV": 2.24, "hole_mass_mₑ": 0.57, "hole_masses_by_direction_mₑ": {"in the ab plane": 0.44, "along c": 1.3}, "hole_density_of_states_mass_mₑ": 0.61, "effective_density_of_valence_states_at_300_K_per_cm3": 1.2e+19, "valence_top_at": "zone-boundary point k = (0, 0, 1)", "distance_to_the_next_valence_band_eV": 0.49}, "structure": {"cell": {"a": 7.72, "c": 8.914}, "sites": [["Li", "4d", 0, 0.5, 0.25], ["Ba", "2a", 0, 0, 0], ["Sn", "2b", 0, 0, 0.5], ["Te", "8i", 0.2065, 0.2065, 0.3238]], "relaxed_in": "r²SCAN+rVV10", "starting_structure": "a calculated one, made by putting other elements into a structure from the Materials Project or the Crystallography Open Database and relaxing it with the learned potential PET-OMat"}, "ground_state": {"method": "r²SCAN+rVV10", "program": "dft", "energy_above_hull_meV_per_atom": 2, "magnetic_order": "none"}, "run_times": {"this_property": ["r²SCAN+rVV10 single point with band energies, 3 runs (8 atoms, 5×5×5 k-mesh): from 19 s (bands at 27 k-points) to 26 s (bands at 39 k-points) on 4 vCPUs (Intel Xeon), summing to 68 s.", "r²SCAN+rVV10 single point with band energies, 3 runs (8 atoms, 5×5×5 k-mesh): from 11 s (bands at 71 k-points) to 16 s (bands at 320 k-points) on 16 vCPUs (AMD EPYC), summing to 38 s.", "BoltzTraP2, band interpolation and Boltzmann transport (8 atoms, 3 bands, 169 irreducible k-points): 7 s on 4 vCPUs (AMD EPYC).", "Together these used 15 vCPU-minutes."]}}